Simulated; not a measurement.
{"fragment": "CuH", "formula": "CuH", "face": "θ-CuAl₂(001)", "about": "Part of a network of reactions for the thermal atomic layer deposition of CuAl2 on itself. The slab was cut from the crystal at rev-vdW-DF2's lattice (a = 6.044, c = 4.870 Å), and is 7.1 Å thick, with its lowest 55% of atoms held and Al outermost. In rev-vdW-DF2 it had the lowest surface energy of 29 endings of 9 low-index faces that aren't polar, each in its smallest cell, at chemical potentials midway between those of the film's equilibria with its two neighbouring solids. In rev-vdW-DF2's tests of this slab with Cl, CO and an adatom, a finer k-mesh than the energies' moved an energy of adsorption by up to 0.07 eV (5.8%), a wider cell (where the site was the same) by 0.02 eV (1.8%), and more held layers by 0.10 eV (8.0%), where the percentages are of those energies' mean size. The film is taken to be this form of the crystal, though it may grow in another, or be amorphous.", "method": "Plane-wave PAW DFT. rev-vdW-DF2 made the structures and vibrations, from starts that learned potentials proposed, and r²SCAN+rVV10, optB88-vdW and RPBE are single points on those structures. optB88-vdW is close kin to rev-vdW-DF2, so their agreement shows little, and RPBE has no dispersion, so it binds large fragments too weakly. A star marks what is adsorbed. Each fragment is alone in its cell on a clean face, where a film that grows is crowded and rough. Energies are electronic, with no zero-point energy unless they say so. The slab is Al64Cu24, with its lowest 48 atoms held, in a cell of 1.46 nm² by 22.5 Å, with a dipole correction. Its k-mesh is 3×3 for structures and 3×3 for energies, which are extrapolated from a Gaussian smearing of 0.2 eV. Each energy had a search for lower electronic states. rev-vdW-DF2's also tested for a magnet, and the other methods have spin only where it found one. Free molecules and solids were relaxed in rev-vdW-DF2 too, in cells and meshes of their own, and each method has one cutoff for them and the slab. Atoms count as bonded within 1.22 times the sum of their covalent radii plus 0.1 Å, and hollows of different stacking aren't told apart. Wavenumbers are with the slab held still, so by the reduced mass the stretch of a bond to one of its atoms is too low, by up to about half where that atom is much the lighter.", "search": "The learned potential PET-MAD relaxed 32 starts, which were made by docking it at random sites. It then tried 16 changes to the lowest. Another learned potential relaxed 48 more starts. DFT relaxed 5 of the proposed structures.", "known_errors": ["Against 9 binding energies of H, O and small molecules on Ru, Rh and Ir, derived from measurements, the mean absolute error was 0.33 eV (29% of the mean size) in rev-vdW-DF2, 0.49 (43%) in r²SCAN+rVV10, 0.33 (29%) in optB88-vdW and 0.29 (25%) in RPBE. In rev-vdW-DF2, all of them were too strong. RPBE's error is mostly that of NH₃ and two alkanes, which it binds too weakly or not at all. In rev-vdW-DF2, 7 differences between them of over 0.2 eV (0.61 on average) were 25% off, and 100% had the right sign. So rev-vdW-DF2 missed our pass mark (0.2 eV and 25%, with differences under 50% off and 85% right in sign). Trends between faces are barely tested. No measured case had a halogen, a precursor or a large ligand, or was on Mo or a compound.", "In all 26 whole reactions that were checked against tabulated enthalpies (of metal halides, carbonyls and RuO₄), all four methods put the way from the gaseous precursor to the film too far uphill, by a mean 1.6 to 1.9 eV a molecule (47% to 57% of the mean size). Their spread doesn't show this error, and how it's shared among the steps is unknown.", "A random 75 early fragments were searched again, about three times as hard and from another seed. In rev-vdW-DF2 that found a state over 0.1 eV lower (3% of a mean formation energy) in 6 of them, by at most 0.8 eV. The larger ones among them had had about 50 to 65 starts on PET-MAD, where later ones have 112."], "first_starts_that_became_something_else_on_PET-MAD": {"Cu* + H*": 1}, "formation_energy_eV": {"reaction": "Cu(solid) + 0.5 H2(g) → CuH*", "rev-vdW-DF2": 0.07, "r²SCAN+rVV10": 0.16, "optB88-vdW": 0.05, "RPBE": -0.03, "range": "0.19 eV, of values near zero (0.11 eV without RPBE)", "signs": "too near zero to tell"}, "in_rev-vdW-DF2": {"bonded": "Cu to 4 Al and 1 Cu; H to 1 Al", "bonds_to_the_slab_Å": {"Cu1–Cu(s)": [2.42], "Cu1–Al(s)": [2.46, 2.47, 2.53, 2.56], "H2–Al(s)": [1.8]}, "own_bonds_Å": {"Cu1–H2": 1.65}, "bader_charge_e": -1.29, "bader_charges_e": {"Cu1": -0.73, "H2": -0.56}, "work_function_eV": {"clean": 4.06, "with_it": 4.26}, "d_band_centre_of_the_bonded_atoms_when_clean_eV": -3.8, "largest_move_of_a_slab_atom_Å": 0.33, "wavenumbers_cm-1": "114 144 163 438 952 1326", "poses_and_their_eV_above_it_on_the_structures_mesh": [["Cu to 4 Al and 1 Cu; H to 1 Al", 0.0], ["Cu to 3 Al; H to 1 Al", 0.22], ["Cu to 4 Al and 2 Cu; H to 1 Al", 0.22], ["Cu to 4 Al and 2 Cu; H to 1 Al", 0.23]], "structure_Å": "Cu1 0.00 0.00 1.33; H2 -1.27 -0.87 1.93; Cu(s) -0.01 0.03 -1.09; Al(s) -2.01 -0.97 0.29; Al(s) -0.96 2.06 0.16; Al(s) 1.09 -1.96 0.16; Al(s) 1.96 1.07 0.27"}, "run_times": ["a search for a fragment's poses with the learned potential PET-MAD (90 atoms): 140 s on 16 vCPUs (AMD EPYC).", "relaxations with a learned potential, and not DFT (90 atoms): 5 s on one shared H100.", "rev-vdW-DF2 relaxation of a slab, 6 runs (88 to 90 atoms): 45 to 211 s each on 16 vCPUs (AMD EPYC).", "rev-vdW-DF2 single point on a slab, with a search for lower electronic states, 3 runs (88 to 90 atoms): 23 to 262 s each on 16 vCPUs (AMD EPYC).", "r²SCAN+rVV10 single point on a slab, with a search for lower electronic states, 2 runs (88 to 90 atoms): 96 to 130 s each on 16 vCPUs (AMD EPYC).", "optB88-vdW single point on a slab, with a search for lower electronic states, 2 runs (88 to 90 atoms): 29 to 53 s each on 16 vCPUs (AMD EPYC).", "RPBE single point on a slab, with a search for lower electronic states, 2 runs (88 to 90 atoms): 26 to 28 s each on 16 vCPUs (AMD EPYC).", "rev-vdW-DF2 force constants of an adsorbate by finite differences in the DFT code (90 atoms): 333 s on 16 vCPUs (AMD EPYC)."]}